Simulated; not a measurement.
{"formula": "Cs2C2", "space_group": "P-62m", "property": "refractive index and optical absorption", "method": {"name": "r²SCAN by independent particles, moved to HSE06's gap, without excitons, local fields, phonons or spin–orbit coupling", "program": "dft", "known_error": "In our tests on 54 crystals with direct gaps over 1.2 eV, it missed the refractive index measured below the gap by 3% on average, while Abbe numbers were about a quarter too high, and absorption near the edge was often only half the measured."}, "notes": ["Local fields, which are strong in a molecule or a molecular ion, would lower the index most along its bonds, and can halve the birefringence.", "The remaining notes are on the crystal's structure and ground state.", "The gap in r²SCAN is typically 20 to 30% too narrow, by our tests."], "caution": "The crystal's structure or ground state is in some doubt; see the notes after the results.", "values": {"refractive_index_at_long_wavelengths": 1.74, "electronic_permittivity": 3.03, "refractive_index_at_589_nm": 1.78, "refractive_index_at_589_nm_by_polarisation": {"across c": 1.74, "along c": 1.87}, "birefringence_at_long_wavelengths": 0.119, "birefringence_at_589_nm": 0.134, "abbe_number": 25, "onset_of_direct_absorption_at_1_per_μm_eV": 4.52, "onset_above_band_gap_eV": 0.41, "onset_of_direct_absorption_at_10_per_μm_eV": 5.02, "direct_absorption_at_589_nm_per_μm": 0, "efficiency_of_an_ideal_solar_cell_0.5_μm_thick_by_direct_absorption_percent": 0.0}, "structure": {"cell": {"a": 8.611, "c": 5.965}, "sites": [["Cs", "3f", 0.2667, 0, 0], ["Cs", "3g", 0.5987, 0, 0.5], ["C", "2e", 0, 0, 0.3944], ["C", "4h", "1/3", "2/3", 0.1057]], "relaxed_in": "r²SCAN", "starting_structure": "a calculated one from the Open Quantum Materials Database"}, "ground_state": {"method": "r²SCAN", "program": "dft", "energy_above_hull_meV_per_atom": 237, "magnetic_order": "none"}, "notes_on_the_results": {"notes": ["Every transition is moved up by 0.82 eV, which makes the least direct gap 4.17 eV, as in HSE06. The band gap in HSE06 is 4.11 eV, and without phonons nothing is absorbed between the two.", "The transition across r²SCAN's least direct gap, at Γ, is forbidden or nearly so: its Kane energy 2|p|²/m is under 0.01 eV. The first transition at that point whose mean Kane energy is 1 eV or more lies 1.37 eV higher.", "Direct absorption that is under 1 per μm, but can still matter in a thick piece, begins at the least direct gap of 4.17 eV.", "The polarisations' onsets lie close together: their spread, from where one reaches 1 per μm to where all do, is 0.06 eV.", "Up to 11 eV, the mean ε₂, smoothed by 0.1 eV, has peaks of 4.7 at 5.8 eV and 2.9 at 7.7 eV.", "The onsets share the error of HSE06's gap. In our tests on crystals other than halides to which it gave 4 to 6 eV, HSE06 missed 14 measured band gaps by 0.4 eV on average, nearly always too narrow, and 28 edges of absorption by as much, either way.", "The remaining notes are on the crystal's structure and ground state.", "Another structure of this formula, one from the Materials Project in space group Pnma, lies 9 meV per atom below the crystal."]}, "run_times": {"this_property": ["HSE06 single point with band energies (12 atoms, 36 k-points, bands at 2 k-points): 16 s on 16 vCPUs (AMD EPYC).", "r²SCAN single point with independent-particle optics (12 atoms, 80 k-points, 106 bands, k·p interpolation between the k-points): 52 s on 4 vCPUs (AMD EPYC).", "r²SCAN single point with independent-particle optics (12 atoms, 80 k-points, 1 k-point for the optics, 28 empty bands): 20 s on 4 vCPUs (AMD EPYC).", "Together these used 9.1 vCPU-minutes."]}}